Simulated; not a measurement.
{"formula": "CaCo(AsO4)F", "space_group": "C2/c", "property": "band gap", "method": {"name": "HSE06, without phonons or spin–orbit coupling", "program": "dft", "known_error": "In our tests on 44 magnetic insulators of 3d metals, HSE06 missed the measured gap, mostly an edge of absorption, by 0.7 eV on average, and was usually too wide."}, "notes": ["Whether the gap is direct is judged in the zone of the magnetic cell, which is twice as large as the crystal's primitive cell and folds its bands.", "Excitations within a partly filled d shell can absorb light far below this gap.", "The remaining notes are on the crystal's structure and ground state.", "r²SCAN+U can choose the wrong magnetic order, or give one to a crystal that really has none."], "structure": {"cell": {"a": 6.726, "b": 9.038, "c": 7.147, "beta": 114.42}, "sites": [["Ca", "4e", 0, 0.3366, 0.25], ["Co", "4a", 0, 0, 0], ["As", "4e", 0, 0.6808, 0.25], ["O", "8f", 0.116, 0.2157, 0.6241], ["O", "8f", 0.1771, 0.4367, 0.9254], ["F", "4e", 0, 0.0918, 0.25]], "relaxed_in": "r²SCAN+U (U = 2.3 eV on Co)", "starting_structure": "a calculated one from the Open Quantum Materials Database"}, "values": {"band_gap_eV": 4.41, "gap_type": "direct", "least_direct_gap_eV": 4.41, "sizes_of_the_largest_moments_within_atomic_spheres_μB": {"Co": 2.6}}, "ground_state": {"method": "r²SCAN+U", "program": "dft", "energy_above_hull_meV_per_atom": 0, "band_gap_eV": 3.53, "magnetic_order": "antiferromagnetic"}, "run_times": {"this_property": ["HSE06 single point with band energies (32 atoms, 20 k-points, bands at 6 k-points, spin-polarised): 91 s on 16 vCPUs (AMD EPYC)."]}}